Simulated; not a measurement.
{"formula": "ThNiSi", "space_group": "I4_1md", "property": "phonon-limited electrical resistivity", "method": {"name": "Harmonic phonons and their coupling to the electrons by linear response in PBEsol, with spin–orbit coupling, and then the Boltzmann equation, whose result our own script scales to the converged plasma energy", "program": "dft", "known_error": "In our tests on 16 heavy metals it gave 0.6 to 1.3 times the measured resistivities, and typically 0.85 times."}, "notes": ["The mesh of phonons stands for a supercell 11 Å wide. The electrons' smearing of 0.4 eV, with which the phonons were calculated, can hide a weak charge-density wave. For the sums over the Fermi surface, the phonons and their coupling were interpolated onto a much denser mesh.", "The resistivity that is given without an axis is the inverse of the conductivity's mean over directions, the mean free path is a mean too, and the plasma energy a root mean square.", "Spin fluctuations are left out, and if they are strong here they would add to the resistivity.", "In our tests on 19 superconductors, which were without spin–orbit coupling, λ in PBEsol missed the value inferred from experiment by a factor of 1.4 on average.", "It's in PBEsol since we don't run r²SCAN's linear response with spin–orbit coupling."], "caution": "Some of these results are doubtful; see the notes after them.", "structure": {"cell": {"a": 4.085, "c": 13.956}, "sites": [["Th", "4a", 0, 0, 0], ["Ni", "4a", 0, 0, 0.4104], ["Si", "4a", 0, 0, 0.5801]], "relaxed_in": "r²SCAN", "starting_structure": "a calculated one from the Materials Project"}, "values": {"resistivity_300K_microohm_cm": 93, "resistivity_by_axis_300K_microohm_cm": {"a": 84, "c": 120}, "resistivity_rise_300K_percent_per_K": 0.36, "resistivity_77K_microohm_cm": 17, "resistivity_of_8nm_wire_along_best_of_three_axes_300K_microohm_cm": 100, "current_weighted_mean_free_path_300K_nm": 2.0, "drude_lifetime_300K_fs": 6.3, "electronic_thermal_conductivity_by_wiedemann_franz_300K_W_per_m_K": 7.8, "plasma_energy_eV": 2.9, "plasma_energy_by_axis_eV": {"a": 3.0, "c": 2.6}, "root_mean_square_fermi_speed_1e6_m_per_s": 0.25, "states_of_both_spins_at_fermi_level_per_eV_per_atom": 0.95, "electron_phonon_coupling_lambda": 0.64, "transport_electron_phonon_coupling": 0.65, "phonon_energy_below_which_half_of_the_transport_coupling_lies_meV": 12, "phonon_energy_below_which_half_of_the_resistivity_at_77K_lies_meV": 10}, "ground_state": {"method": "r²SCAN", "program": "dft", "energy_above_hull_meV_per_atom": 0, "magnetic_order": "none"}, "notes_on_the_results": {"notes": ["The values aren't for the structure given, but for the one to which it relaxes again in PBEsol without spin–orbit coupling, where its volume is 2.8% smaller.", "The density of states is averaged over much less than 0.1 eV, and a mean over that range differs from it.", "In μΩ cm, the resistivity is 1207 times the transport coupling, λ_tr, over the square of the plasma energy in eV, times 0.96 for how fully 300 K excites the phonons, and times 1.02 for the rest: the current favours the states that scatter least, and the bands change within kT of the Fermi level. The rise with temperature and the value at 77 K are by Ziman's formula, which at 77 K lay 10 to 80% above the full Boltzmann equation in our tests.", "The mean free path is so short that a real crystal's resistivity would begin to saturate, below the value given. The wire is a square one along a, the best of three directions at right angles, whose walls scatter every electron diffusely. Wires in other directions may differ: in our two tests on cubic metals, they gave up to 7% more in NiAl, and about twice as much in ReO₃.", "The mean free path isn't scaled to the converged plasma energy, and its convergence with the mesh for the Fermi surface wasn't checked. With an eighth of the points on the mesh for the Fermi surface, the resistivity comes out within 1%, and the wire's differs by under 1%. The full mesh's density of states is within 3% of the converged one. The phonons' own mesh wasn't refined. The phonons were calculated directly at none of the wavevectors that would double the primitive cell, so an instability there could be missed."]}, "run_times": {"this_property": ["PBEsol single point, 2 runs (6 atoms): 8 s (72 k-points) and 16 s (800 k-points) on 4 vCPUs (Intel Xeon).", "PBEsol relaxation (6 atoms, 400 k-points, 5 steps): 24 s on 4 vCPUs (Intel Xeon).", "PBEsol+SOC DFPT electron–phonon coupling with its ground state, Boltzmann resistivity and Eliashberg equations (6 atoms, 243 k-points, 9-point q-mesh, 4,608-point fine k- and q-mesh): 71 min on 60 vCPUs (Intel Xeon).", "Together these used 71 vCPU-hours."]}}